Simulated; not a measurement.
{"formula": "Ba5OS4", "space_group": "I4", "property": "orbital make-up of the electronic states", "method": {"name": "r²SCAN+rVV10, with Löwdin's projections of the states", "program": "our DFT code", "known_error": "In our tests on 61 crystals, our DFT code and VASP agreed within 0.05 eV on a centre and 1 point on a share nine times in ten, but another choice of orbitals often changes a share by 10 to 60% of itself, and typically moves a centre by 0.1 eV, or by 0.3 for an early metal's d and 0.7 for a metal's p."}, "notes": ["Our DFT code projects the states on free atoms' orbitals, made orthogonal by Löwdin's method, and our own script averages over energy, so counts and shares are approximate.", "A shell's centre is the mean energy of the middle 80% of its filled states, over all its element's atoms, and its marks are the means around their 10% and 90% points. Its count includes its share of the bonds, so a formally empty shell has one too.", "What a shell has below the lowest energy that is counted, as in the 2s bands of N, O and F, is left out, so its count can be short.", "Energies are from the valence-band top, and states are counted down to −12 eV, or −17 for Ba 5p. A shell may have gaps between its marks, so its centre is a mean and needn't be a level. Weight in a distant band can pull a mark far out, and the centre too.", "The shares of the highest filled and the lowest empty state are means over any states that are degenerate with them. Those within 0.3 eV can differ, since a flatter band nearby can outweigh that state.", "The rest of the states lies in shells that aren't named, such as most elements' outer s, or in no orbital, as between the atoms. Most metals' empty p shells aren't projected on, so their neighbours' counts and shares take in part of that weight.", "The empty d shell of Ba is projected on for the shares, and not for the counts.", "The d shell of Ba is wide enough to take in part of the neighbours' states, so its weight in the filled states can be too high.", "These states are calculated without spin–orbit coupling, which would split Ba 5p.", "The remaining notes are on the crystal's structure and ground state.", "The gap in r²SCAN+rVV10 is typically 20 to 30% too narrow, by our tests."], "structure": {"cell": {"a": 9.801, "c": 6.342}, "sites": [["Ba", "2a", 0, 0, 0], ["Ba", "8c", 0.0901, 0.2789, 0.4544], ["O", "2a", 0, 0, 0.4013], ["S", "8c", 0.0945, 0.3002, 0.9507]], "relaxed_in": "r²SCAN+rVV10", "starting_structure": "a calculated one from the Alexandria database"}, "values": {"filled_shells": {"Ba 5p": {"electrons_per_atom": 6.0, "centre_eV": -11.46, "lower_mark_eV": -12.2, "upper_mark_eV": -10.4}, "O 2p": {"electrons_per_atom": 5.4, "centre_eV": -0.66, "lower_mark_eV": -1.2, "upper_mark_eV": -0.4}, "S 3p": {"electrons_per_atom": 5.5, "centre_eV": -0.78, "lower_mark_eV": -1.5, "upper_mark_eV": -0.2}}, "shares_within_0.3_eV_of_the_valence_band_top_percent": {"S 3p": 82, "Ba 5d": 7, "O 2p": 6, "the rest": 5}, "shares_within_0.3_eV_of_the_conduction_band_bottom_percent": {"Ba 5d": 93, "S 3p": 3, "O 2p": 1, "the rest": 3}, "shares_of_the_highest_filled_state_percent": {"S 3p": 93, "O 2p": 1, "Ba 5d": 1, "the rest": 4}, "shares_of_the_lowest_empty_state_percent": {"Ba 5d": 97, "S 3p": 1, "the rest": 2}}, "ground_state": {"method": "r²SCAN+rVV10", "program": "our DFT code", "energy_above_hull_meV_per_atom": 62, "magnetic_order": "none"}, "notes_on_the_results": {"notes": ["The highest energy at which Ba 5p holds most of the states is −10.97 eV, and the next band begins 0.40 eV above that."]}, "run_times": {"this_property": ["Our DFT code, r²SCAN+rVV10 single point with density of states, 2 runs (10 atoms, 5×5×5 k-mesh, 11×11×11 k-mesh for the density of states): 45 to 51 s each on 16 vCPUs (AMD EPYC).", "Of these, the runs added for the analysis of the shells (methods run: r²SCAN+rVV10) used 12 vCPU-minutes.", "Of these, the runs added for the analysis of the band edges (methods run: r²SCAN+rVV10) used 14 vCPU-minutes.", "A calculation may also rest on runs that weren't added for it."]}}